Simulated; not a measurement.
{"formula": "La2ZnTiO6", "space_group": "P2_1/c", "property": "point defect", "of": {"defect": "Li on Zn's site"}, "method": {"name": "HSE06 supercell at one k-point, with the atoms held where r²SCAN left them after a search in PBEsol, and corrected for its size", "program": "VASP 6.6.1, with our DFT code for the band gap and the permittivities, and pydefect 0.10.1 for the correction", "known_error": "Only two deep acceptors' levels were checked, which were 0.06 and 0.13 eV deeper than measured."}, "notes": ["Charges from +1 to −1 were calculated, in a supercell of 80 atoms whose images lie 11.1 Å apart. There, at one mean-value k-point, away from Γ, VASP relaxed ten defect structures with PBEsol, and then, with r²SCAN, the best at each charge that the defect held. A relaxation stops, often at its first step in the second functional, once it is predicted to gain under 4 meV more in the first or 8 meV in the second, and that gain is counted. One that runs out of steps may have up to 50 meV left. The size correction (after Kumagai and Oba) uses a static permittivity of 37 to 40 by axis.", "This Li has no valence electron left to give once the defect's charge is −1, so at +1 the further holes are on the host's atoms. Only the nearest neighbours are listed, so longer bonds may be left out.", "In such a compound of Ti, HSE06's gap may be too wide as well as too narrow, and the levels' depths err with it.", "The remaining notes are on the crystal's structure and ground state.", "In a wide-gap oxide of Ti, V, Nb, Ta, Mo or W, the gap in r²SCAN is typically 0 to 15% below the measured edge of absorption, by our tests."], "caution": "Some of these results are doubtful; see the notes after them.", "values": {"host_band_gap_eV": 4.69, "stable_charges": [1, -1], "transition_levels": [{"charges": "+1/-1", "above_valence_band_eV": 0.48, "below_conduction_band_eV": 4.21}]}, "structure": {"cell": {"a": 5.568, "b": 5.629, "c": 9.651, "beta": 125.17}, "sites": [["La", "4e", 0.2572, 0.0387, 0.7492], ["Zn", "2a", 0, 0, 0], ["Ti", "2d", 0.5, 0, 0.5], ["O", "4e", 0.1773, 0.0205, 0.2588], ["O", "4e", 0.2628, 0.7023, 0.0421], ["O", "4e", 0.3433, 0.2192, 0.0446]], "relaxed_in": "r²SCAN", "starting_structure": "a measured one from the Crystallography Open Database"}, "ground_state": {"method": "r²SCAN", "program": "our DFT code", "energy_above_hull_meV_per_atom": 0, "magnetic_order": "none"}, "notes_on_the_results": {"notes": ["VASP then ran HSE06 on three of the defect's structures and on the perfect cell, with the atoms held. Those are the states that were stable in r²SCAN or might become so, and the hybrid hasn't tested any other charge. The valence-band top is the perfect cell's highest level, moved by r²SCAN's step from its k-point to the true top, and the gap of 4.7 eV is HSE06's by our DFT code.", "As the Fermi level rises through the gap, the defect's charge goes from +1 to −1. (+1/−1) lies 0.48 eV above the valence-band top and 4.21 eV below the conduction-band bottom. It takes more than one electron at once (negative U), and there the charge 0 lies 0.41 eV higher.", "Counting from the valence-band top, the study from r²SCAN's energies, in the same gap, has (+1/−1) at 0.40 eV.", "At a charge of −1, it has 6 O at 2.11 to 2.15 Å, where Zn had 6 O at 2.10 Å. At a charge of +1, it has 5 O at 1.88 to 2.12 Å, where Zn had 6 O at 2.10 Å (of which 1 O is now 2.31 Å away), and lies 0.3 Å off the site, and one O atom has moved 1.1 Å off its site, and two O have formed a bond of 1.50 Å.", "At a charge of +1, HSE06 leaves a force of 0.9 eV/Å, net of any in the perfect cell, on an atom, so that state might gain up to some tenths of an eV by relaxing."]}, "run_times": {"this_property": ["Our DFT code, r²SCAN single point (20 atoms, 36 k-points): 17 s on 4 vCPUs (AMD EPYC).", "Our DFT code, HSE06 single point with band energies (20 atoms, 24 k-points, bands at 5 k-points): 2.1 min on 16 vCPUs (AMD EPYC).", "Our DFT code, r²SCAN single point with band energies (20 atoms, 72 k-points, bands at 4 k-points): 25 s on 4 vCPUs (AMD EPYC).", "Our DFT code, r²SCAN DFPT Γ-point phonons, permittivity and Born charges with their ground state (20 atoms, 36 k-points, further k-points of its own for the field's response): 48 s on 16 vCPUs (AMD EPYC).", "pydefect, finite-size charge corrections, 15 runs: 2 to 3 s each on 4 vCPUs, summing to 31 s.", "Its runs, timed or not, include those on the perfect crystal, and the semilocal search for the defect's structures."]}}